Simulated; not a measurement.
{"formula": "Tl3VBr7", "space_group": "C2", "property": "plasma frequency and Fermi velocity", "method": {"name": "r²SCAN+U+rVV10 (U = 1 eV on V)", "program": "The DFT code and BoltzTraP2 26.3.1", "known_error": "In our tests on 28 metals, its plasma frequencies missed the measured ones by 13% in the median and were mostly too high, most of all in the magnets Fe and FeSn, at 1.7 and 2.6 times the measured."}, "notes": ["BoltzTraP2 interpolated the bands from 937 irreducible k-points. The sums over the Fermi surface are at 300 K, without spin–orbit coupling. The plasma frequency is Drude's, unscreened. All electrons are taken to have one mean free path λ, which isn't calculated. Correlations that make electrons heavier are left out.", "These figures depend on the U, and this method can leave a real Mott insulator metallic.", "These are the figures of the magnetic order that is given, and can change much with that order.", "The remaining notes are on the crystal's structure and ground state.", "r²SCAN+U+rVV10 can choose the wrong magnetic order, or give one to a crystal that really has none."], "caution": "Some of these results are doubtful; see the notes after them.", "values": {"plasma_frequency_eV": 0.54, "rms_fermi_velocity_1e5_m_per_s": 1.85, "resistivity_times_mean_free_path_1e-16_ohm_m2": 336, "lowest_plasma_frequency_eV": 0.32, "highest_plasma_frequency_eV": 0.71, "resistivity_times_mean_free_path_along_best_axis_1e-16_ohm_m2": 207, "resistivity_times_mean_free_path_along_worst_axis_1e-16_ohm_m2": 700, "spin_polarisation_of_current_percent": -16}, "structure": {"cell": {"a": 9.19, "b": 10.564, "c": 7.167, "beta": 102.05}, "sites": [["Tl", "2a", 0, 0, 0], ["Tl", "2a", 0, 0.448, 0], ["Tl", "2b", 0, 0.6835, 0.5], ["V", "2b", 0, 0.2319, 0.5], ["Br", "2a", 0, 0.7196, 0], ["Br", "4c", 0.1599, 0.2333, 0.2429], ["Br", "4c", 0.1665, 0.4046, 0.6785], ["Br", "4c", 0.1694, 0.0659, 0.676]], "relaxed_in": "r²SCAN+U+rVV10 (U = 1 eV on V)", "starting_structure": "a calculated one from the Alexandria database"}, "ground_state": {"method": "r²SCAN+U+rVV10", "program": "dft", "energy_above_hull_meV_per_atom": 63, "magnetic_order": "ferromagnetic", "kind_of_order_is_decided_in_this_method": false}, "notes_on_the_results": {"notes": ["The plasma frequency is 0.71 eV along b, 0.51 at 4° from c and 0.32 at 4° from the normal to the bc plane, with a root mean square of 0.54.", "The resistivity times λ is 207 × 10⁻¹⁶ Ω m² along b, 375 at 2° from c and 700 at 2° from the normal to the bc plane, with a harmonic mean of 336.", "The mean plasma frequency is 0.35 eV for the majority spin and 0.41 eV for the minority spin, which add in squares. In these sums the two spins have 0.06 and 0.04 states per eV and atom, with root-mean-square velocities of 1.58 and 2.14 × 10⁵ m/s. With one relaxation time, the current's spin polarisation is 16%, in favour of the minority spin.", "In this method it has few carriers, whose number rests on a slight overlap of the bands, so these figures are only rough.", "The remaining notes are on the crystal's structure and ground state.", "The crystal's relaxation moved far from the starting structure.", "The crystal's relaxation began in space group Cm with 11 atoms in the primitive cell, and didn't keep that symmetry.", "The magnetic order is undecided, since the lowest states are too close to rank with confidence.", "The crystal comes out as a metal with its U, which suits insulators: a U favours moments, and an order of charges or orbitals that would open a gap can be missed."]}, "run_times": {"this_property": ["r²SCAN+U+rVV10 single point with band energies, 6 runs (11 atoms, 320 k-points, spin-polarised): from 58 s (bands at 320 k-points) to 2.5 min (bands at 468 k-points) on 16 vCPUs, summing to 11 min.", "BoltzTraP2, band interpolation and Boltzmann transport, 3 runs (11 atoms, 3 bands): from 2 s (126 irreducible k-points) to 4 s (937 irreducible k-points) on 4 vCPUs (Intel Xeon), summing to 9 s.", "Together these used 3.0 vCPU-hours."]}}